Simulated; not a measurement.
{"formula": "Ba4Te3F2", "space_group": "C2/m", "property": "relaxed structure and formation energy", "method": {"name": "r²SCAN+rVV10", "program": "dft"}, "notes": ["A learned potential took the relaxation's first steps, and DFT finished it. No distortion of lower symmetry was looked for, except any that an order of spins or orbitals brings, so the crystal may be unstable against one.", "The values with spin–orbit coupling rest on a further run, with no atom moved. All the others leave it out.", "The hull is built from a list of measured and predicted phases of these elements, in the same method. Most of those were relaxed by a learned potential and then loosely by DFT, which in a few left the potential's cell as it was.", "A label such as Ba1 counts that element's sites, in the structure's order.", "The formation energy is relative to bcc Ba, trigonal Te and F₂ molecules.", "Our list of phases has no other structure of this formula, so none was compared.", "The gap in r²SCAN+rVV10 is typically 20 to 30% too narrow, by our tests.", "With spin–orbit coupling a gap in r²SCAN+rVV10 is usually too narrow, so it needn't be nearer the real one than the gap without."], "values": {"formation_energy_eV_per_atom": -2.747, "energy_above_hull_meV_per_atom": 80, "cohesive_energy_eV_per_atom": 4.77, "band_gap_eV": 2.02, "gap_is_direct": false, "least_direct_gap_eV": 2.15, "density_g_per_cm3": 5.33, "volume_Å3_per_atom": 33.57, "magnetic_order": "none", "formation_energy_with_spin_orbit_eV_per_atom": -2.743, "band_gap_with_spin_orbit_eV": 1.87, "least_direct_gap_with_spin_orbit_eV": 2.01, "dimensions_of_bonding": 3, "is_polar": false, "nearest_neighbours_Å": {"Ba–F": 2.65, "Ba–Te": 3.35}, "neighbours": {"Ba1": "3 F (1 at 2.68 and 2 at 2.77 Å) and 5 Te (1 at 3.54, 2 at 3.76 and 2 at 3.77 Å) [BaF₃Te₅ square antiprism]", "Ba2": "1 F at 2.65 Å and 5 Te (2 at 3.35, 2 at 3.43 and 1 at 3.56 Å) [BaFTe₅ octahedron, angles 85 to 103°]", "Te1": "6 Ba (4 at 3.35 and 2 at 3.54 Å)", "Te2": "7 Ba at 3.43 to 3.77 Å", "F": "4 Ba (1 at 2.65, 1 at 2.68 and 2 at 2.77 Å)"}, "lowest_mixture_of_other_formulas": [{"formula": "Ba2TeF2", "space_group": "I4/mmm", "share_of_atoms": 0.556, "formation_energy_eV_per_atom": -3.399, "structure_is_from": "Alexandria"}, {"formula": "BaTe", "space_group": "Fm-3m", "share_of_atoms": 0.444, "formation_energy_eV_per_atom": -2.114, "structure_is_from": "the Materials Project"}], "energy_above_that_mixture_meV_per_atom": 80}, "structure": {"cell": {"a": 15.127, "b": 4.672, "c": 10.061, "beta": 121.83}, "sites": [["Ba", "4i", 0.1046, 0, 0.4085], ["Ba", "4i", 0.3155, 0, 0.8904], ["Te", "2a", 0, 0, 0], ["Te", "4i", 0.3791, 0, 0.2849], ["F", "4i", 0.3092, 0, 0.6217]], "relaxed_in": "r²SCAN+rVV10", "before_relaxation": {"source": "a calculated one from the Alexandria database", "space_group": "C2/m", "cell": {"a": 15.465, "b": 4.72, "c": 10.261, "beta": 122.71}, "sites": [["Ba", "4i", 0.1029, 0, 0.407], ["Ba", "4i", 0.3163, 0, 0.8915], ["Te", "2a", 0, 0, 0], ["Te", "4i", 0.3789, 0, 0.2832], ["F", "4i", 0.3092, 0, 0.6224]]}}, "notes_on_the_results": {"notes": ["Through its 5 Te and 3 F, Ba1 shares faces with 4 Ba, edges with 9 Ba, and corners with 7 Ba. Through its 5 Te and 1 F, Ba2 shares a face with 1 Ba, edges with 10 Ba, and corners with 8 Ba (Ba–Te–Ba 121 to 180°).", "No moments survive from a start with parallel spins.", "The band gap is indirect, from Γ to the zone-boundary point k = (1, 0, 0). The least direct gap lies at the zone-boundary point k = (1, 0, 0). Here k is in the reciprocal axes of the conventional cell."], "on_the_method": {"known_error": "On compounds with a large volume per atom in our tests, it missed measured formation enthalpies by 0.06 eV per atom and volumes by 1.7% on average. Its competing phases and elements may have used any of our builds. Put on one zero, their energies agreed within 0.13 meV per atom in nine of ten, but about one magnetic run in fifty ended in another state."}}, "run_times": {"relaxation_and_ground_state": ["The learned potential PET-MAD, first guess at the structure, which DFT may not use (9 atoms): 15 s on 4 vCPUs (AMD EPYC).", "r²SCAN+rVV10 single point, 3 runs (9 atoms): from 8 s (24 k-points) to 17 s (135 k-points) on 4 vCPUs (AMD EPYC), summing to 39 s.", "r²SCAN+rVV10 relaxation (9 atoms, 36 k-points, 4 steps): 7 s on 16 vCPUs (AMD EPYC).", "r²SCAN+rVV10 single point with band energies (9 atoms, 36 k-points, bands at 86 k-points): 11 s on 16 vCPUs (AMD EPYC).", "r²SCAN+rVV10 single point with band energies (9 atoms, 36 k-points, bands at 21 k-points): 12 s on 4 vCPUs (AMD EPYC).", "r²SCAN+rVV10+SOC single point with band energies, 2 runs (9 atoms, 24 k-points): 10 s (bands at 10 k-points) and 14 s (with a search for the band edges over many further k-points) on 16 vCPUs (AMD EPYC).", "Together these used 16 vCPU-minutes."]}}